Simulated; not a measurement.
{"series": "On surfaces of HfF₄, Zn(C₂H₅)₂ hands one C₂H₅ to a metal atom, and leaves with one of the surface's halogen atoms", "what_changes": "the face or the site", "about": "These values are gathered from the members' own records, and the series may have further members that aren't given here. A pair of members is compared in the methods that have both. The methods disagree on it if two put it in opposite orders, each by more than any stated margin, and it's otherwise too close to tell if one is within that margin. Signs are counted likewise. A percentage is null where the mean size is within the margin. Agreement between methods doesn't show that they're right.", "quantities": [{"quantity": "the barrier from the lowest earlier minimum on the surface to the saddle, in eV", "methods_and_checks": ["A model of a step in thermal atomic layer etching. Materials and reagents are varied systematically, so this pair needn't be a known or workable etch. A star marks what is bound to the surface. Each gas is the one written molecule, though some would condense or form dimers, as those of Al and Ga do strongly. Plane-wave PAW DFT on slabs in the DFT code, with no zero-point terms. A learned potential proposed the structures, r²SCAN+rVV10 converged them, and any other method is a single point on those. This sort missed our check against the temperatures at which chlorosilanes begin to exchange Cl for F on fluoride powders, which tests only an order. Over 14 cases, the path's highest point over the free reagent in r²SCAN+rVV10 put 16 of 22 like pairs (73%) in the measured order, where the mark was 75% and chance gives 50%. No other reagent or sort of surface was tested. Si(CH₃)₄, which doesn't react, lay above SiCl₄ on 5 of the 5 fluorides that have both values, where the mark was 5 of 6. No single step's measured barrier was found. RPBE has no dispersion term, so can put a state that dispersion binds, as it does a large adsorbed molecule, far too high. The methods' agreement is therefore also counted without it. A search with twice the effort and another seed led DFT to a highest saddle or a product over 0.1 eV lower in 8 of 28 repeated cases (by up to 1.19 eV), and to another sort of outcome in 3. On bare oxides alone, it found a lower one in 4 of 7. "], "members": [{"member": "HfF₄(100)", "note": "F* + Zn(C₂H₅)₂ → C₂H₅* + ZnF(C₂H₅). Zn goes to a terminal F of the same Hf atom. The Zn–F bond is already made at the path's start, and its forming may have a barrier. In r²SCAN+rVV10 this path's own products lie 1.6 eV above the saddle. Its own record lists a doubt. It counts from the gas bound at another site.", "r²SCAN+rVV10": 0.1, "HSE06-D3(BJ)": 0.17, "rev-vdW-DF2": 0.32, "RPBE": 0.46, "ωB97M-V": 0.11}, {"member": "amorphous HfF₄", "note": "F* + Zn(C₂H₅)₂ → C₂H₅* + ZnF(C₂H₅). Zn goes to a terminal F of the same Hf atom. In r²SCAN+rVV10 this path's own products lie 1.5 eV above the saddle. Its own record lists a doubt.", "r²SCAN+rVV10": 0.35, "HSE06-D3(BJ)": 0.38, "rev-vdW-DF2": 0.43, "RPBE": 0.52, "ωB97M-V": 0.33}], "agreement": {"margin": 0.03, "all methods but RPBE": {"on_each_member's_sign": {"agree": 2, "disagree": 0}, "on_each_pair's_order": {"agree": 1, "disagree": 0}}, "all methods": {"on_each_member's_sign": {"agree": 2, "disagree": 0}, "on_each_pair's_order": {"agree": 1, "disagree": 0}}, "HSE06-D3(BJ) against r²SCAN+rVV10": {"on_each_member's_sign": {"agree": 2, "disagree": 0}, "on_each_pair's_order": {"agree": 1, "disagree": 0}, "mean_difference": 0.05, "mean_absolute_difference_as_percent_of_the_mean_size": 22.2, "mean_absolute_difference_in_changes_between_members_as_percent_of_their_mean_size": 16.0}, "rev-vdW-DF2 against r²SCAN+rVV10": {"on_each_member's_sign": {"agree": 2, "disagree": 0}, "on_each_pair's_order": {"agree": 1, "disagree": 0}, "mean_difference": 0.15, "mean_absolute_difference_as_percent_of_the_mean_size": 66.7, "mean_absolute_difference_in_changes_between_members_as_percent_of_their_mean_size": 56.0}, "ωB97M-V against r²SCAN+rVV10": {"on_each_member's_sign": {"agree": 2, "disagree": 0}, "on_each_pair's_order": {"agree": 1, "disagree": 0}, "mean_difference": -0.005, "mean_absolute_difference_as_percent_of_the_mean_size": 6.7, "mean_absolute_difference_in_changes_between_members_as_percent_of_their_mean_size": 12.0}, "RPBE against r²SCAN+rVV10": {"on_each_member's_sign": {"agree": 2, "disagree": 0}, "on_each_pair's_order": {"agree": 1, "disagree": 0}, "mean_difference": 0.265, "mean_absolute_difference_as_percent_of_the_mean_size": 117.8, "mean_absolute_difference_in_changes_between_members_as_percent_of_their_mean_size": 76.0}}}, {"quantity": "the largest rise on the whole way from the reactants to the products, any desorption included, in eV", "methods_and_checks": ["A model of a step in thermal atomic layer etching. Materials and reagents are varied systematically, so this pair needn't be a known or workable etch. A star marks what is bound to the surface. Each gas is the one written molecule, though some would condense or form dimers, as those of Al and Ga do strongly. Plane-wave PAW DFT on slabs in the DFT code, with no zero-point terms. A learned potential proposed the structures, r²SCAN+rVV10 converged them, and any other method is a single point on those. This sort missed our check against the temperatures at which chlorosilanes begin to exchange Cl for F on fluoride powders, which tests only an order. Over 14 cases, the path's highest point over the free reagent in r²SCAN+rVV10 put 16 of 22 like pairs (73%) in the measured order, where the mark was 75% and chance gives 50%. No other reagent or sort of surface was tested. Si(CH₃)₄, which doesn't react, lay above SiCl₄ on 5 of the 5 fluorides that have both values, where the mark was 5 of 6. No single step's measured barrier was found. RPBE has no dispersion term, so can put a state that dispersion binds, as it does a large adsorbed molecule, far too high. The methods' agreement is therefore also counted without it. A search with twice the effort and another seed led DFT to a highest saddle or a product over 0.1 eV lower in 8 of 28 repeated cases (by up to 1.19 eV), and to another sort of outcome in 3. On bare oxides alone, it found a lower one in 4 of 7. "], "members": [{"member": "HfF₄(100)", "note": "F* + Zn(C₂H₅)₂ → C₂H₅* + ZnF(C₂H₅). Zn goes to a terminal F of the same Hf atom. The Zn–F bond is already made at the path's start, and its forming may have a barrier. In r²SCAN+rVV10 this path's own products lie 1.6 eV above the saddle. Its own record lists a doubt.", "r²SCAN+rVV10": 2.01, "HSE06-D3(BJ)": 1.89, "rev-vdW-DF2": 1.59, "RPBE": 1.37, "ωB97M-V": 1.98}, {"member": "amorphous HfF₄", "note": "F* + Zn(C₂H₅)₂ → C₂H₅* + ZnF(C₂H₅). Zn goes to a terminal F of the same Hf atom. In r²SCAN+rVV10 this path's own products lie 1.5 eV above the saddle. Its own record lists a doubt.", "r²SCAN+rVV10": 1.87, "HSE06-D3(BJ)": 1.79, "rev-vdW-DF2": 1.61, "RPBE": 1.38, "ωB97M-V": 1.83}], "agreement": {"margin": 0.03, "all methods but RPBE": {"on_each_member's_sign": {"agree": 2, "disagree": 0}, "on_each_pair's_order": {"agree": 0, "disagree": 0, "too_close_to_tell": 1}}, "all methods": {"on_each_member's_sign": {"agree": 2, "disagree": 0}, "on_each_pair's_order": {"agree": 0, "disagree": 0, "too_close_to_tell": 1}}, "HSE06-D3(BJ) against r²SCAN+rVV10": {"on_each_member's_sign": {"agree": 2, "disagree": 0}, "on_each_pair's_order": {"agree": 1, "disagree": 0}, "mean_difference": -0.1, "mean_absolute_difference_as_percent_of_the_mean_size": 5.2, "mean_absolute_difference_in_changes_between_members_as_percent_of_their_mean_size": 28.6}, "rev-vdW-DF2 against r²SCAN+rVV10": {"on_each_member's_sign": {"agree": 2, "disagree": 0}, "on_each_pair's_order": {"agree": 0, "disagree": 0, "too_close_to_tell": 1}, "mean_difference": -0.34, "mean_absolute_difference_as_percent_of_the_mean_size": 17.5, "mean_absolute_difference_in_changes_between_members_as_percent_of_their_mean_size": 114.3}, "ωB97M-V against r²SCAN+rVV10": {"on_each_member's_sign": {"agree": 2, "disagree": 0}, "on_each_pair's_order": {"agree": 1, "disagree": 0}, "mean_difference": -0.035, "mean_absolute_difference_as_percent_of_the_mean_size": 1.8, "mean_absolute_difference_in_changes_between_members_as_percent_of_their_mean_size": 7.1}, "RPBE against r²SCAN+rVV10": {"on_each_member's_sign": {"agree": 2, "disagree": 0}, "on_each_pair's_order": {"agree": 0, "disagree": 0, "too_close_to_tell": 1}, "mean_difference": -0.565, "mean_absolute_difference_as_percent_of_the_mean_size": 29.1, "mean_absolute_difference_in_changes_between_members_as_percent_of_their_mean_size": 107.1}}}, {"quantity": "the saddle's energy from the gas, in eV", "methods_and_checks": ["A model of a step in thermal atomic layer etching. Materials and reagents are varied systematically, so this pair needn't be a known or workable etch. A star marks what is bound to the surface. Each gas is the one written molecule, though some would condense or form dimers, as those of Al and Ga do strongly. Plane-wave PAW DFT on slabs in the DFT code, with no zero-point terms. A learned potential proposed the structures, r²SCAN+rVV10 converged them, and any other method is a single point on those. This sort missed our check against the temperatures at which chlorosilanes begin to exchange Cl for F on fluoride powders, which tests only an order. Over 14 cases, the path's highest point over the free reagent in r²SCAN+rVV10 put 16 of 22 like pairs (73%) in the measured order, where the mark was 75% and chance gives 50%. No other reagent or sort of surface was tested. Si(CH₃)₄, which doesn't react, lay above SiCl₄ on 5 of the 5 fluorides that have both values, where the mark was 5 of 6. No single step's measured barrier was found. RPBE has no dispersion term, so can put a state that dispersion binds, as it does a large adsorbed molecule, far too high. The methods' agreement is therefore also counted without it. A search with twice the effort and another seed led DFT to a highest saddle or a product over 0.1 eV lower in 8 of 28 repeated cases (by up to 1.19 eV), and to another sort of outcome in 3. On bare oxides alone, it found a lower one in 4 of 7. "], "members": [{"member": "HfF₄(100)", "note": "F* + Zn(C₂H₅)₂ → C₂H₅* + ZnF(C₂H₅). Zn goes to a terminal F of the same Hf atom. The Zn–F bond is already made at the path's start, and its forming may have a barrier. In r²SCAN+rVV10 this path's own products lie 1.6 eV above the saddle. Its own record lists a doubt.", "r²SCAN+rVV10": -0.78, "HSE06-D3(BJ)": -0.62, "rev-vdW-DF2": -0.26, "RPBE": 0.91, "ωB97M-V": -0.73}, {"member": "amorphous HfF₄", "note": "F* + Zn(C₂H₅)₂ → C₂H₅* + ZnF(C₂H₅). Zn goes to a terminal F of the same Hf atom. In r²SCAN+rVV10 this path's own products lie 1.5 eV above the saddle. Its own record lists a doubt.", "r²SCAN+rVV10": -0.6, "HSE06-D3(BJ)": -0.47, "rev-vdW-DF2": -0.2, "RPBE": 0.82, "ωB97M-V": -0.55}], "agreement": {"margin": 0.03, "all methods but RPBE": {"on_each_member's_sign": {"agree": 2, "disagree": 0}, "on_each_pair's_order": {"agree": 1, "disagree": 0}}, "all methods": {"on_each_member's_sign": {"agree": 0, "disagree": 2}, "on_each_pair's_order": {"agree": 0, "disagree": 1}}, "HSE06-D3(BJ) against r²SCAN+rVV10": {"on_each_member's_sign": {"agree": 2, "disagree": 0}, "on_each_pair's_order": {"agree": 1, "disagree": 0}, "mean_difference": 0.145, "mean_absolute_difference_as_percent_of_the_mean_size": 21.0, "mean_absolute_difference_in_changes_between_members_as_percent_of_their_mean_size": 16.7}, "rev-vdW-DF2 against r²SCAN+rVV10": {"on_each_member's_sign": {"agree": 2, "disagree": 0}, "on_each_pair's_order": {"agree": 1, "disagree": 0}, "mean_difference": 0.46, "mean_absolute_difference_as_percent_of_the_mean_size": 66.7, "mean_absolute_difference_in_changes_between_members_as_percent_of_their_mean_size": 66.7}, "ωB97M-V against r²SCAN+rVV10": {"on_each_member's_sign": {"agree": 2, "disagree": 0}, "on_each_pair's_order": {"agree": 1, "disagree": 0}, "mean_difference": 0.05, "mean_absolute_difference_as_percent_of_the_mean_size": 7.2, "mean_absolute_difference_in_changes_between_members_as_percent_of_their_mean_size": 0.0}, "RPBE against r²SCAN+rVV10": {"on_each_member's_sign": {"agree": 0, "disagree": 2}, "on_each_pair's_order": {"agree": 0, "disagree": 1}, "mean_difference": 1.55, "mean_absolute_difference_as_percent_of_the_mean_size": 225.4, "mean_absolute_difference_in_changes_between_members_as_percent_of_their_mean_size": 150.0}}}, {"quantity": "the adsorption energy, in eV", "methods_and_checks": ["A model of a step in thermal atomic layer etching. Materials and reagents are varied systematically, so this pair needn't be a known or workable etch. A star marks what is bound to the surface. Each gas is the one written molecule, though some would condense or form dimers, as those of Al and Ga do strongly. Plane-wave PAW DFT on slabs in the DFT code, with no zero-point terms. A learned potential proposed the structures, r²SCAN+rVV10 converged them, and any other method is a single point on those. This sort missed our check against the temperatures at which chlorosilanes begin to exchange Cl for F on fluoride powders, which tests only an order. Over 14 cases, the path's highest point over the free reagent in r²SCAN+rVV10 put 16 of 22 like pairs (73%) in the measured order, where the mark was 75% and chance gives 50%. No other reagent or sort of surface was tested. Si(CH₃)₄, which doesn't react, lay above SiCl₄ on 5 of the 5 fluorides that have both values, where the mark was 5 of 6. No single step's measured barrier was found. RPBE has no dispersion term, so can put a state that dispersion binds, as it does a large adsorbed molecule, far too high. The methods' agreement is therefore also counted without it. A search with twice the effort and another seed led DFT to a highest saddle or a product over 0.1 eV lower in 8 of 28 repeated cases (by up to 1.19 eV), and to another sort of outcome in 3. On bare oxides alone, it found a lower one in 4 of 7. "], "members": [{"member": "HfF₄(100)", "note": "F* + Zn(C₂H₅)₂ → C₂H₅* + ZnF(C₂H₅). Its own record lists a doubt.", "r²SCAN+rVV10": -0.88, "HSE06-D3(BJ)": -0.79, "rev-vdW-DF2": -0.58, "RPBE": 0.45, "ωB97M-V": -0.84}, {"member": "amorphous HfF₄", "note": "F* + Zn(C₂H₅)₂ → C₂H₅* + ZnF(C₂H₅). Its own record lists a doubt.", "r²SCAN+rVV10": -0.95, "HSE06-D3(BJ)": -0.85, "rev-vdW-DF2": -0.63, "RPBE": 0.3, "ωB97M-V": -0.88}], "agreement": {"margin": 0.03, "all methods but RPBE": {"on_each_member's_sign": {"agree": 2, "disagree": 0}, "on_each_pair's_order": {"agree": 1, "disagree": 0}}, "all methods": {"on_each_member's_sign": {"agree": 0, "disagree": 2}, "on_each_pair's_order": {"agree": 1, "disagree": 0}}, "HSE06-D3(BJ) against r²SCAN+rVV10": {"on_each_member's_sign": {"agree": 2, "disagree": 0}, "on_each_pair's_order": {"agree": 1, "disagree": 0}, "mean_difference": 0.095, "mean_absolute_difference_as_percent_of_the_mean_size": 10.4, "mean_absolute_difference_in_changes_between_members_as_percent_of_their_mean_size": 14.3}, "rev-vdW-DF2 against r²SCAN+rVV10": {"on_each_member's_sign": {"agree": 2, "disagree": 0}, "on_each_pair's_order": {"agree": 1, "disagree": 0}, "mean_difference": 0.31, "mean_absolute_difference_as_percent_of_the_mean_size": 33.9, "mean_absolute_difference_in_changes_between_members_as_percent_of_their_mean_size": 28.6}, "ωB97M-V against r²SCAN+rVV10": {"on_each_member's_sign": {"agree": 2, "disagree": 0}, "on_each_pair's_order": {"agree": 1, "disagree": 0}, "mean_difference": 0.055, "mean_absolute_difference_as_percent_of_the_mean_size": 6.0, "mean_absolute_difference_in_changes_between_members_as_percent_of_their_mean_size": 42.9}, "RPBE against r²SCAN+rVV10": {"on_each_member's_sign": {"agree": 0, "disagree": 2}, "on_each_pair's_order": {"agree": 1, "disagree": 0}, "mean_difference": 1.29, "mean_absolute_difference_as_percent_of_the_mean_size": 141.0, "mean_absolute_difference_in_changes_between_members_as_percent_of_their_mean_size": 114.3}}}, {"quantity": "the reaction energy, in eV", "methods_and_checks": ["A model of a step in thermal atomic layer etching. Materials and reagents are varied systematically, so this pair needn't be a known or workable etch. A star marks what is bound to the surface. Each gas is the one written molecule, though some would condense or form dimers, as those of Al and Ga do strongly. Plane-wave PAW DFT on slabs in the DFT code, with no zero-point terms. A learned potential proposed the structures, r²SCAN+rVV10 converged them, and any other method is a single point on those. This sort missed our check against the temperatures at which chlorosilanes begin to exchange Cl for F on fluoride powders, which tests only an order. Over 14 cases, the path's highest point over the free reagent in r²SCAN+rVV10 put 16 of 22 like pairs (73%) in the measured order, where the mark was 75% and chance gives 50%. No other reagent or sort of surface was tested. Si(CH₃)₄, which doesn't react, lay above SiCl₄ on 5 of the 5 fluorides that have both values, where the mark was 5 of 6. No single step's measured barrier was found. RPBE has no dispersion term, so can put a state that dispersion binds, as it does a large adsorbed molecule, far too high. The methods' agreement is therefore also counted without it. A search with twice the effort and another seed led DFT to a highest saddle or a product over 0.1 eV lower in 8 of 28 repeated cases (by up to 1.19 eV), and to another sort of outcome in 3. On bare oxides alone, it found a lower one in 4 of 7. "], "members": [{"member": "HfF₄(100)", "note": "F* + Zn(C₂H₅)₂ → C₂H₅* + ZnF(C₂H₅). Its own record lists a doubt.", "r²SCAN+rVV10": 0.86, "HSE06-D3(BJ)": 0.87, "rev-vdW-DF2": 0.94, "RPBE": 1.37, "ωB97M-V": 0.88}, {"member": "amorphous HfF₄", "note": "F* + Zn(C₂H₅)₂ → C₂H₅* + ZnF(C₂H₅). Its own record lists a doubt.", "r²SCAN+rVV10": 0.92, "HSE06-D3(BJ)": 0.94, "rev-vdW-DF2": 0.98, "RPBE": 1.38, "ωB97M-V": 0.95}], "agreement": {"margin": 0.03, "all methods but RPBE": {"on_each_member's_sign": {"agree": 2, "disagree": 0}, "on_each_pair's_order": {"agree": 1, "disagree": 0}}, "all methods": {"on_each_member's_sign": {"agree": 2, "disagree": 0}, "on_each_pair's_order": {"agree": 0, "disagree": 0, "too_close_to_tell": 1}}, "HSE06-D3(BJ) against r²SCAN+rVV10": {"on_each_member's_sign": {"agree": 2, "disagree": 0}, "on_each_pair's_order": {"agree": 1, "disagree": 0}, "mean_difference": 0.015, "mean_absolute_difference_as_percent_of_the_mean_size": 1.7, "mean_absolute_difference_in_changes_between_members_as_percent_of_their_mean_size": 16.7}, "rev-vdW-DF2 against r²SCAN+rVV10": {"on_each_member's_sign": {"agree": 2, "disagree": 0}, "on_each_pair's_order": {"agree": 1, "disagree": 0}, "mean_difference": 0.07, "mean_absolute_difference_as_percent_of_the_mean_size": 7.9, "mean_absolute_difference_in_changes_between_members_as_percent_of_their_mean_size": 33.3}, "ωB97M-V against r²SCAN+rVV10": {"on_each_member's_sign": {"agree": 2, "disagree": 0}, "on_each_pair's_order": {"agree": 1, "disagree": 0}, "mean_difference": 0.025, "mean_absolute_difference_as_percent_of_the_mean_size": 2.8, "mean_absolute_difference_in_changes_between_members_as_percent_of_their_mean_size": 16.7}, "RPBE against r²SCAN+rVV10": {"on_each_member's_sign": {"agree": 2, "disagree": 0}, "on_each_pair's_order": {"agree": 0, "disagree": 0, "too_close_to_tell": 1}, "mean_difference": 0.485, "mean_absolute_difference_as_percent_of_the_mean_size": 54.5, "mean_absolute_difference_in_changes_between_members_as_percent_of_their_mean_size": 83.3}}}]}